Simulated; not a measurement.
{"formula": "LuScO2I2", "space_group": "C2/m", "property": "electric field gradients and quadrupole couplings", "method": {"name": "r²SCAN+rVV10", "program": "dft", "known_error": "In our tests on 74 crystals, 83 quadrupole couplings of various elements lay typically 10% from the measured ones, and within 25% four times in five, though small ones can be far off."}, "notes": ["The gradients are for atoms at rest. Vzz is the tensor's principal value of largest size. A coupling is the size of eQVzz/h, for the isotope's tabulated quadrupole moment Q (Stone, IAEA, INDC(NDS)-0833, 2021). A site's number counts its element's sites in the structure's order.", "Spin–orbit coupling is left out, which can move the gradients at and beside Lu and I. In our tests it moved some heavy elements' by next to nothing, and Bi's in Bi₂Se₃ by over half.", "The remaining notes are on the crystal's structure and ground state.", "The gap in r²SCAN+rVV10 is typically 20 to 30% too narrow, by our tests.", "With spin–orbit coupling a gap in r²SCAN+rVV10 is usually too narrow, so it needn't be nearer the real one than the gap without."], "caution": "Some of these results are doubtful; see the notes after them.", "structure": {"cell": {"a": 19.478, "b": 3.913, "c": 7.362, "beta": 91.58}, "sites": [["Lu", "4i", 0.1937, 0, 0.1226], ["Sc", "4i", 0.2042, 0, 0.6219], ["O", "4i", 0.2555, 0, 0.3769], ["O", "4i", 0.2541, 0, 0.8745], ["I", "4i", 0.0818, 0, 0.8354], ["I", "4i", 0.3998, 0, 0.6466]], "relaxed_in": "r²SCAN+rVV10", "starting_structure": "a calculated one, made by putting other elements into a structure from the Materials Project or the Crystallography Open Database and relaxing it with the learned potential PET-OMat"}, "values": {"sites": {"Lu": {"Vzz_1e21_V_per_m2": 10.9, "asymmetry": 0.36, "isotope": "175Lu", "quadrupole_coupling_size_MHz": 918, "highest_NQR_line_MHz": 194}, "Sc": {"Vzz_1e21_V_per_m2": 4.43, "asymmetry": 0.33, "isotope": "45Sc", "quadrupole_coupling_size_MHz": 23.6, "highest_NQR_line_MHz": 4.99}, "O1": {"Vzz_1e21_V_per_m2": -1.24, "asymmetry": 0.08, "isotope": "17O", "quadrupole_coupling_size_MHz": 0.766, "highest_NQR_line_MHz": 0.229}, "O2": {"Vzz_1e21_V_per_m2": 1.12, "asymmetry": 0.08, "isotope": "17O", "quadrupole_coupling_size_MHz": 0.691, "highest_NQR_line_MHz": 0.207}, "I1": {"Vzz_1e21_V_per_m2": -18.0, "asymmetry": 0.36, "Vzz_axis": "along b", "isotope": "127I", "quadrupole_coupling_size_MHz": 299, "highest_NQR_line_MHz": 87.6}, "I2": {"Vzz_1e21_V_per_m2": -5.53, "asymmetry": 0.84, "Vzz_axis": "along a", "isotope": "127I", "quadrupole_coupling_size_MHz": 92.0, "highest_NQR_line_MHz": 25.0}}}, "ground_state": {"method": "r²SCAN+rVV10", "program": "dft", "energy_above_hull_meV_per_atom": 7, "magnetic_order": "none"}, "notes_on_the_results": {"notes": ["By Löwdin's projections, I1's p orbital along the axis of Vzz holds 1.85 electrons, and the two across it 1.74 each on average; I2's p orbital along the axis of Vzz holds 1.80 electrons, and the two across it 1.77 each on average. These counts move charge from anions to cations, so they compare only between sites with like neighbours, and to about 0.03 electron. In our tests an imbalance of under 0.2 electron followed the gradient poorly.", "Where the asymmetry is near 1, Vzz's sign and axis say little."]}, "run_times": {"this_property": ["r²SCAN+rVV10 single point with electric field gradients (12 atoms, 144 k-points): 13 s on 16 vCPUs (Intel Xeon).", "r²SCAN+rVV10 single point (12 atoms, 144 k-points): 28 s on 16 vCPUs (Intel Xeon).", "Together these used 11 vCPU-minutes."]}}